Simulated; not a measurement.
{"formula": "Li3N", "space_group": "P6/mmm", "property": "the band gap in LAK, TASK, mTASK or HLE17, semilocal stand-ins for a hybrid", "method": {"name": "a meta-GGA made for gaps, starting from the crystal as relaxed in r²SCAN", "program": "VASP 6.6.1", "settings": {"functional": "LAK"}, "run_in": "LAK", "in_general": "Each meta-GGA is self-consistent on the ground state's structure and magnetic order, without spin–orbit coupling. In our tests against measured gaps, mean errors for s–p semiconductors and wide-gap insulators were: TASK +0.1 and −0.5 eV, mTASK +0.4 and +0.5, LAK −0.2 and −2.4, HLE17 −0.3 and −1.7, and r²SCAN −0.6 and −2.5. All were low for oxides with empty d shells, and TASK averaged −0.7 in oxides and fluorides. VASP gives the levels, and our own scripts find the band edges. Any check in GPAW calls Libxc through a wrapper of our own for LAK and HLE17, and makes some of its PAW files afresh."}, "structure": {"cell": {"a": 3.61, "c": 3.856}, "sites": [["Li", "1a", 0, 0, 0], ["Li", "2d", "1/3", "2/3", 0.5], ["N", "1b", 0, 0, 0.5]], "relaxed_in": "r²SCAN", "starting_structure": "a measured one from the Crystallography Open Database"}, "values": {"band_gap_in_LAK_in_eV": 1.72, "excess_of_the_least_direct_gap_over_the_band_gap_in_LAK_in_eV": 0.21}, "notes_on_the_results": {"notes": ["Band gap in LAK, by VASP, on the structure that r²SCAN gave: 1.72 eV, indirect, from A to Γ. The least direct gap is 1.93 eV, at Γ.", "Band gap in r²SCAN itself, by our DFT code in the ground state: 1.48 eV, indirect, from A to Γ."]}, "run_times": {"this_calculation": ["VASP, LAK ground state and band-edge search (4 atoms, 294 k-points): 20 s on 16 vCPUs (AMD EPYC)."]}}